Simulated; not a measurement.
{"formula": "Ac3TaO7", "space_group": "Cmcm", "property": "orbital make-up of the electronic states", "method": {"name": "r²SCAN, with Löwdin's projections of the states", "program": "our DFT code", "known_error": "In our tests on 61 crystals, our DFT code and VASP agreed within 0.05 eV on a centre and 1 point on a share nine times in ten, but another choice of orbitals often changes a share by 10 to 60% of itself, and typically moves a centre by 0.1 eV, or by 0.3 for an early metal's d and 0.7 for a metal's p."}, "notes": ["Our DFT code projects the states on free atoms' orbitals, made orthogonal by Löwdin's method, and our own script averages over energy, so counts and shares are approximate.", "A shell's centre is the mean energy of the middle 80% of its filled states, over all its element's atoms, and its marks are the means around their 10% and 90% points. Its count includes its share of the bonds, so a formally empty shell has one too.", "What a shell has below the lowest energy that is counted, as in the 2s bands of N, O and F, is left out, so its count can be short.", "Energies are from the valence-band top, and states are counted down to −12 eV. A shell may have gaps between its marks, so its centre is a mean and needn't be a level. Weight in a distant band can pull a mark far out, and the centre too.", "The shares of the highest filled and the lowest empty state are means over any states that are degenerate with them. Those within 0.3 eV can differ, since a flatter band nearby can outweigh that state.", "The rest of the states lies in shells that aren't named, such as most elements' outer s, or in no orbital, as between the atoms. Most metals' empty p shells aren't projected on, so their neighbours' counts and shares take in part of that weight.", "The d shell of Ac is wide enough to take in part of the neighbours' states, so its weight in the filled states can be too high.", "The f shell of Ac is empty in the free atom, so its count is mixed in from other states, and its weight in the filled states depends much on the projection.", "r²SCAN puts the empty f levels of Ac too low, so their share of the lowest empty states can be too high.", "These states are calculated without spin–orbit coupling, which would split Ta 5d.", "The remaining notes are on the crystal's structure and ground state.", "In a wide-gap oxide of Ti, V, Nb, Ta, Mo or W, the gap in r²SCAN is typically 0 to 15% below the measured edge of absorption, by our tests.", "With spin–orbit coupling a gap in r²SCAN is usually too narrow, so it needn't be nearer the real one than the gap without."], "caution": "The crystal's structure or ground state is in some doubt; see the notes after the results.", "structure": {"cell": {"a": 11.592, "b": 7.77, "c": 7.941}, "sites": [["Ac", "4a", 0, 0, 0], ["Ac", "8g", 0.2248, 0.3046, 0.25], ["Ta", "4b", 0, 0.5, 0], ["O", "4c", 0, 0.4411, 0.25], ["O", "8g", 0.1298, 0.0279, 0.25], ["O", "16h", 0.1212, 0.3203, 0.5334]], "relaxed_in": "r²SCAN", "starting_structure": "a calculated one from the Alexandria database"}, "values": {"filled_shells": {"Ac 6d": {"electrons_per_atom": 1.0, "centre_eV": -2.07, "lower_mark_eV": -3.6, "upper_mark_eV": -0.8}, "Ac 5f": {"electrons_per_atom": 0.4, "centre_eV": -1.43, "lower_mark_eV": -4.5, "upper_mark_eV": -0.4}, "Ta 5d": {"electrons_per_atom": 2.3, "centre_eV": -3.3, "lower_mark_eV": -4.4, "upper_mark_eV": -1.9}, "O 2p": {"electrons_per_atom": 4.8, "centre_eV": -1.68, "lower_mark_eV": -3.6, "upper_mark_eV": -0.4}}, "shares_within_0.3_eV_of_the_valence_band_top_percent": {"O 2p": 86, "Ac 5f": 5, "Ac 6d": 2, "the rest": 7}, "shares_within_0.3_eV_of_the_conduction_band_bottom_percent": {"Ta 5d": 69, "O 2p": 19, "Ac 6d": 6, "Ac 5f": 4, "the rest": 2}, "shares_of_the_highest_filled_state_percent": {"O 2p": 87, "Ac 5f": 6, "Ac 6d": 1, "the rest": 6}, "shares_of_the_lowest_empty_state_percent": {"Ta 5d": 74, "O 2p": 18, "Ac 5f": 5, "Ac 6d": 3, "the rest": 1}}, "ground_state": {"method": "r²SCAN", "program": "our DFT code", "energy_above_hull_meV_per_atom": 0, "magnetic_order": "none"}, "notes_on_the_results": {"notes": ["The remaining notes are on the crystal's structure and ground state.", "Learned potentials relaxed some other structures of this formula and put them higher, and DFT didn't calculate them, so one may still be lower."]}, "run_times": {"this_property": ["Our DFT code, r²SCAN single point with density of states (22 atoms, 4×4×4 k-mesh, 567-point k-mesh for the density of states): 71 s on 16 vCPUs (Intel Xeon)."]}}